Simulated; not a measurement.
{"formula": "ZnV3O8", "space_group": "P2_1/m", "property": "orbital make-up of the electronic states", "method": {"name": "r²SCAN+U (U = 1 eV on V), with Löwdin's projections of the states", "program": "our DFT code", "known_error": "In our tests on eleven compounds of Cr to Ni, VASP's U, which acts on other orbitals than our DFT code's, gave the d states 1 to 9 points more of the valence edge, in one made the lowest empty state another band's, and moved the d states' centre up by up to 0.4 eV and the anion's p down by up to 0.6 in the five where those were compared, while another choice of orbitals often changes a share by 10 to 60% of itself."}, "notes": ["Our DFT code projects the states on free atoms' orbitals, made orthogonal by Löwdin's method, and our own script averages over energy, so counts and shares are approximate.", "A shell's centre is the mean energy of the middle 80% of its filled states, over all its element's atoms, and its marks are the means around their 10% and 90% points. Its count includes its share of the bonds, so a formally empty shell has one too.", "What a shell has below the lowest energy that is counted, as in the 2s bands of N, O and F, is left out, so its count can be short.", "In our tests against measurement (in arXiv:1505.05245 and arXiv:2007.11150), r²SCAN put the d states of Zn and Cd 1.6 to 3.2 eV too high.", "Energies are from the valence-band top, and states are counted down to −12 eV, or −17 for Zn 3d. A shell may have gaps between its marks, so its centre is a mean and needn't be a level. Weight in a distant band can pull a mark far out, and the centre too.", "The U lowers the filled states of the shell that it acts on and raises the empty ones, so these figures depend on its size.", "The shares of the highest filled and the lowest empty state are means over any states that are degenerate with them. Those within 0.3 eV can differ, since a flatter band nearby can outweigh that state.", "The rest of the states lies in shells that aren't named, such as most elements' outer s, or in no orbital, as between the atoms. Most metals' empty p shells aren't projected on, so their neighbours' counts and shares take in part of that weight.", "The remaining notes are on the crystal's structure and ground state.", "r²SCAN+U can choose the wrong magnetic order, or give one to a crystal that really has none.", "A U can give moments to a compound with one d electron that really has none, as it does the metal SrVO₃, and VO₂, whose ions really pair."], "caution": "The crystal's structure or ground state is in some doubt; see the notes after the results.", "structure": {"cell": {"a": 6.875, "b": 3.551, "c": 12.477, "beta": 94.11}, "sites": [["Zn", "2e", 0.0346, -0.25, 0.3085], ["V", "2e", 0.3117, 0.25, 0.5059], ["V", "2e", 0.6168, 0.25, 0.8746], ["V", "2e", 0.7444, 0.25, 0.1204], ["O", "2e", 0.1393, 0.25, 0.405], ["O", "2e", 0.2072, 0.25, 0.6204], ["O", "2e", 0.3307, 0.25, 0.8511], ["O", "2e", 0.4585, 0.25, 0.0939], ["O", "2e", 0.6061, 0.25, 0.5047], ["O", "2e", 0.7228, 0.25, 0.7616], ["O", "2e", 0.8114, 0.25, 0.9935], ["O", "2e", 0.9381, 0.25, 0.2096]], "relaxed_in": "r²SCAN+U (U = 1 eV on V)", "starting_structure": "a calculated one from the Open Quantum Materials Database"}, "values": {"filled_shells": {"Zn 3d": {"electrons_per_atom": 9.9, "centre_eV": -6.0, "lower_mark_eV": -6.9, "upper_mark_eV": -3.9}, "V 3d": {"electrons_per_atom": 2.9, "centre_eV": -4.75, "lower_mark_eV": -6.7, "upper_mark_eV": -1.7}, "O 2p": {"electrons_per_atom": 4.8, "centre_eV": -4.21, "lower_mark_eV": -6.5, "upper_mark_eV": -2.4}}, "shares_within_0.3_eV_of_the_valence_band_top_percent": {"V 3d": 78, "O 2p": 20, "the rest": 2}, "shares_within_0.3_eV_of_the_conduction_band_bottom_percent": {"V 3d": 79, "O 2p": 15, "the rest": 6}, "shares_of_the_highest_filled_state_percent": {"V 3d": 76, "O 2p": 21, "the rest": 2}, "shares_of_the_lowest_empty_state_percent": {"V 3d": 79, "O 2p": 14, "the rest": 6}, "other_spins_edge_below_the_valence_band_top_eV": 1.88, "other_spins_edge_above_the_conduction_band_bottom_eV": 0.19, "top_and_bottom_have_opposite_spins": false}, "ground_state": {"method": "r²SCAN+U", "program": "our DFT code", "energy_above_hull_meV_per_atom": 37, "magnetic_order": "ferromagnetic", "kind_of_order_is_decided_in_this_method": false}, "notes_on_the_results": {"notes": ["The remaining notes are on the crystal's structure and ground state.", "The crystal's relaxation moved far from the starting structure.", "The crystal lies 37 meV per atom above another structure of this formula, a measured one (COD 1525827) in space group Iba2.", "The magnetic order is undecided, since the lowest states are too close to rank with confidence.", "The electrons with a U may settle in several states, and this is the lowest that a search found in this cell."]}, "run_times": {"this_property": ["Our DFT code, r²SCAN+U single point with density of states (24 atoms, 120 k-points, 640-point k-mesh for the density of states, spin-polarised): 96 s on 16 vCPUs (AMD EPYC)."]}}